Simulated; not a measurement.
{"formula": "BaZn(CO3)2", "space_group": "R-3", "property": "electronic permittivity and Born charges", "method": {"name": "HSE06 perturbation theory, with the ions held, on the structure from r²SCAN", "program": "dft", "known_error": "In our tests of HSE06 on 19 crystals without moments, the electronic permittivity was typically 2% from the measured one, and at worst 35% too low."}, "notes": ["The indices and the reflectance, at normal incidence, hold well below the gap and above the vibrations, and the polarisability is by Clausius and Mossotti's relation. A single permittivity is a mean over directions, and the single index and the reflectance follow from the mean electronic permittivity. The principal indices are listed lowest first, and the birefringence is their spread.", "Tensors have x along a and y in the plane of a and b, and a Born tensor is that of the atom at its site's listed position, with a row for each direction of the field.", "The remaining notes are on the crystal's structure and ground state.", "The gap in r²SCAN is typically 20 to 30% too narrow, by our tests."], "caution": "Some of these results are doubtful; see the notes after them.", "structure": {"cell": {"a": 5.015, "c": 17.078}, "sites": [["Ba", "3a", 0, 0, 0], ["Zn", "3b", 0, 0, 0.5], ["C", "6c", 0, 0, 0.2378], ["O", "18f", 0.0442, 0.4673, 0.9069]], "relaxed_in": "r²SCAN", "starting_structure": "a calculated one, made by putting other elements into a structure from the Materials Project or the Crystallography Open Database and relaxing it with the learned potential PET-OMat"}, "values": {"electronic_permittivity": 2.8, "refractive_index": 1.67, "principal_refractive_indices": [1.551, 1.73, 1.73], "birefringence": 0.179, "reflectance_below_the_gap": 0.063, "electronic_polarisability_Å3_per_formula_unit": 11.1, "electronic_permittivity_tensor": [[2.99, 0, 0], [0, 2.99, 0], [0, 0, 2.41]], "born_charges_e": [{"site": "Ba", "mean": 2.68, "tensor": [[2.68, 0.1, 0], [-0.1, 2.68, 0], [0, 0, 2.68]]}, {"site": "Zn", "mean": 2.6, "tensor": [[2.74, -0.14, 0], [0.14, 2.74, 0], [0, 0, 2.32]]}, {"site": "C", "mean": 2.29, "tensor": [[3.31, 0.04, 0], [-0.04, 3.31, 0], [0, 0, 0.26]]}, {"site": "O", "mean": -1.64, "tensor": [[-2.04, -0.72, -0.13], [-0.71, -1.97, 0.11], [-0.17, 0.05, -0.92]]}]}, "ground_state": {"method": "r²SCAN", "program": "dft", "energy_above_hull_meV_per_atom": 25, "magnetic_order": "none"}, "notes_on_the_results": {"notes": ["The structure's stability wasn't tested in HSE06. In r²SCAN a vibration at Γ is imaginary, at 46i cm⁻¹."]}, "run_times": {"this_property": ["HSE06 single point (10 atoms, 25 k-points): 3 s on 16 vCPUs (AMD EPYC).", "HSE06 DFPT permittivity and Born charges with their ground state (10 atoms, 25 k-points, further k-points of its own for the field's response): 42 s on 16 vCPUs (Intel Xeon).", "Together these used 12 vCPU-minutes."]}}